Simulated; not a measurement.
{"formula": "Y4SiSbSe2", "space_group": "P2/m", "property": "electric field gradients and quadrupole couplings", "method": {"name": "r²SCAN+rVV10", "program": "dft", "known_error": "In our tests on 74 crystals, 83 quadrupole couplings of various elements lay typically 10% from the measured ones, and within 25% four times in five, though small ones can be far off."}, "notes": ["The gradients are for atoms at rest. Vzz is the tensor's principal value of largest size. A coupling is the size of eQVzz/h, for the isotope's tabulated quadrupole moment Q (Stone, IAEA, INDC(NDS)-0833, 2021). A site's number counts its element's sites in the structure's order.", "Spin–orbit coupling is left out, which can move the gradients at and beside Sb. In our tests it moved some heavy elements' by next to nothing, and Bi's in Bi₂Se₃ by over half."], "caution": "Some of these results are doubtful; see the notes after them.", "values": {"sites": {"Y1": {"Vzz_1e21_V_per_m2": -1.1, "asymmetry": 0.58}, "Y2": {"Vzz_1e21_V_per_m2": 1.17, "asymmetry": 0.68}, "Si": {"Vzz_1e21_V_per_m2": 0.3, "asymmetry": 0.03}, "Sb": {"Vzz_1e21_V_per_m2": 2.02, "asymmetry": 0.49, "Vzz_axis": "at 48° to its shortest bond (to Y)", "isotope": "121Sb", "quadrupole_coupling_size_MHz": 26.5, "highest_NQR_line_MHz": 7.63}, "Se1": {"Vzz_1e21_V_per_m2": -2.35, "asymmetry": 0.62}, "Se2": {"Vzz_1e21_V_per_m2": -3.1, "asymmetry": 0.81}}}, "structure": {"cell": {"a": 7.208, "b": 4.163, "c": 7.257, "beta": 109.37}, "sites": [["Y", "2m", 0.2477, 0, 0.7631], ["Y", "2n", 0.2406, 0.5, 0.2353], ["Si", "1a", 0, 0, 0], ["Sb", "1f", 0, 0.5, 0.5], ["Se", "1e", 0.5, 0.5, 0], ["Se", "1g", 0.5, 0, 0.5]], "relaxed_in": "r²SCAN+rVV10", "starting_structure": "a calculated one from the Alexandria database"}, "ground_state": {"method": "r²SCAN+rVV10", "program": "dft", "energy_above_hull_meV_per_atom": 39, "magnetic_order": "none"}, "notes_on_the_results": {"notes": ["By Löwdin's projections, Sb's p orbital along the axis of Vzz holds 1.34 electrons, and the two across it 1.32 each on average. These counts move charge from anions to cations, so they compare only between sites with like neighbours, and to about 0.03 electron. In our tests an imbalance of under 0.2 electron followed the gradient poorly.", "At Y1, Y2, Si, Se1 and Se2, a coarser mesh of k-points may change the gradient by up to a quarter, or by 0.04 × 10²¹ V/m² where it is small.", "Where the asymmetry is near 1, Vzz's sign and axis say little."]}, "run_times": {"this_property": ["r²SCAN+rVV10 single point with electric field gradients, 2 runs (8 atoms): 23 s (972 k-points) and 33 s (1,920 k-points) on 16 vCPUs (AMD EPYC).", "r²SCAN+rVV10 single point (8 atoms, 420 k-points): 13 s on 16 vCPUs (AMD EPYC).", "Together these used 18 vCPU-minutes."]}}